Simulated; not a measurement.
{"step": "Mo((CH3)3CN)2Cl2* + O* → Mo(CH3C(CH2)(CH3)N)((CH3)3CN)Cl2* + OH*", "face": "Mo(110)", "about": "Part of a network of reactions for the thermal atomic layer deposition of Mo on itself. The slab was cut from the crystal at rev-vdW-DF2's lattice (a = 3.149 Å), and is 6.7 Å thick, with its lowest 50% of atoms held. In rev-vdW-DF2's tests of this slab with Cl, CO and an adatom, a finer k-mesh than the energies' moved an energy of adsorption by up to 0.03 eV (1.5%), a wider cell (where the site was the same) by 0.02 eV (0.8%), and more held layers by 0.02 eV (0.9%), where the percentages are of those energies' mean size. ", "method": "Plane-wave PAW DFT in our DFT code. rev-vdW-DF2 made the structures and vibrations, from starts that learned potentials proposed, and r²SCAN+rVV10, optB88-vdW and RPBE are single points on those structures. optB88-vdW is close kin to rev-vdW-DF2, so their agreement shows little, and RPBE has no dispersion, so it binds large fragments too weakly. A star marks what is adsorbed. Each fragment is alone in its cell on a clean face, where a film that grows is crowded and rough. Energies are electronic, with no zero-point energy unless they say so. The slab is Mo100, with its lowest 50 atoms held, in a cell of 1.75 nm² by 25 Å, with a dipole correction. Its k-mesh is 2×2 shifted for structures and 3×3 for energies, which are extrapolated from a Gaussian smearing of 0.2 eV. Each energy had a search for lower electronic states. rev-vdW-DF2's also tested for a magnet, and the other methods have spin only where it found one. Wavenumbers are with the slab held still, so by the reduced mass the stretch of a bond to one of its atoms is too low, by up to about half where that atom is much the lighter. Reactants and products are each at their lowest found, and apart, from runs that aren't among those timed here. For a metal complex that any cycle doses, a whole silane, H2, O2, O3 and N2O, that is only among the forms in which it lands from the gas. Atoms count as bonded within 1.22 times the sum of their covalent radii plus 0.1 Å, and hollows of different stacking aren't told apart.", "search": "The learned potential PET-MAD began 18 scans and 40 guesses with the bonds half made, and refined the lowest, which it also tried at 24 other places. Another learned potential climbed from 32 copies of the lowest tops. DFT tried 2 of the lowest paths, and a lower one may exist. Moves between sites and conformers are taken to be faster than the step. One calculator jumped between all these structures, which is the likely cause of any warning on its trajectory's energy.", "known_errors": ["Against 15 barriers of small molecules on Ru, Rh, Ir and NiAl, derived from measurements (three are those of functionals that match molecular beams, one of them RPBE), the mean absolute error was 0.41 eV (46% of the mean size) in rev-vdW-DF2, 0.50 (55%) in r²SCAN+rVV10, 0.35 (39%) in optB88-vdW and 0.16 (18%) in RPBE. On average rev-vdW-DF2 put the 7 from the gas 0.56 eV (77%) too low, the 5 splittings on the surface 0.29 eV (31%) too low and the 3 recombinations 0.28 eV (22%) too high. In rev-vdW-DF2, 29 differences between them of over 0.2 eV (0.87 on average) were 58% off, and 86% had the right sign. So rev-vdW-DF2 missed our pass mark (0.2 eV and 25%, with differences under 50% off and 85% right in sign). RPBE met it. Trends between faces are barely tested. No measured case had a halogen, a precursor or a large ligand, or was on Mo or a silicide.", "In all 26 whole reactions that were checked against tabulated enthalpies (of metal halides, carbonyls and RuO₄), all four methods put the way from the gaseous precursor to the film too far uphill, by a mean 1.6 to 1.9 eV a molecule (47% to 57% of the mean size). Their spread doesn't show this error, and how it's shared among the steps is unknown.", "A random 162 steps were searched again on PET-MAD alone, about three times as hard and from another seed. In rev-vdW-DF2 its top was over 0.1 eV lower (about 14% of a typical barrier) in 24, and that much higher in 11. Only 10 of the lower ones were converged saddles that lead to the products, and those were at most 0.5 eV lower.", "As a test of the program alone, VASP made r²SCAN+rVV10 single points on the same structures for 1099 steps of smaller fragments without spin. Its barriers differed from our DFT code's by a mean 0.004 eV (0.6% of their mean size), and by at most 0.03."], "outcome": "The top is a saddle that was converged on DFT's forces, with a negative curvature along its mode. DFT relaxations from its two sides gave the structures before and after it. Those could stop at 0.05 eV/Å, so either may be a shelf and no true minimum.", "top_above_the_reactants_eV": {"rev-vdW-DF2": 1.31, "r²SCAN+rVV10": 1.27, "optB88-vdW": 1.5, "RPBE": 1.94, "range": "0.67 eV, 45% of their mean size (0.23 eV without RPBE)"}, "reaction_energy_eV": {"rev-vdW-DF2": 0.36, "r²SCAN+rVV10": 0.27, "optB88-vdW": 0.56, "RPBE": 1.03, "range": "0.76 eV, 137% of their mean size (0.29 eV without RPBE)", "signs": "agree"}, "rates": {"about": "By transition-state theory, at kT/h over the highest in free energy of the top and the two sides, with no tunnelling, diffusion or count of equivalent paths. Where two fragments meet, a constant is per site, and is to be multiplied by both coverages. The adsorbate's atoms vibrate harmonically on a rigid slab, with imaginary modes and those under 50 cm⁻¹ raised to that, which understates the entropy of what is loosely bound.", "°C": [200, 300, 400], "forward": {"rev-vdW-DF2_zero_point_change_to_the_top_eV": -0.16, "rev-vdW-DF2_prefactor_over_the_top_at_300_°C_per_s": "5.7e+11", "log10_rate_constant_per_s": {"rev-vdW-DF2": [-0.5, 1.7, 3.2], "r²SCAN+rVV10": [0.0, 2.0, 3.5], "optB88-vdW": [-2.5, 0.0, 1.8], "RPBE": [-7.2, -3.9, -1.5], "range": [7.2, 5.9, 5.0], "range_without_RPBE": [2.5, 2.0, 1.7]}}, "backward": {"rev-vdW-DF2_zero_point_change_to_the_top_eV": -0.1, "rev-vdW-DF2_prefactor_over_the_top_at_300_°C_per_s": "6.0e+12", "log10_rate_constant_per_s": {"rev-vdW-DF2": [3.7, 5.3, 6.5], "r²SCAN+rVV10": [3.2, 4.9, 6.1], "optB88-vdW": [3.8, 5.4, 6.5], "RPBE": [4.1, 5.6, 6.7], "range": [0.9, 0.7, 0.6], "range_without_RPBE": [0.6, 0.5, 0.4]}}}, "in_rev-vdW-DF2": {"apart": {"Mo((CH3)3CN)2Cl2*": "Mo to 3 Mo; N to 1 Mo (×2); Cl to 3 Mo (×2)", "O*": "O to 3 Mo", "Mo(CH3C(CH2)(CH3)N)((CH3)3CN)Cl2*": "Mo to 4 Mo; C to 2 Mo; H to 1 Mo; N to 3 Mo; N to 2 Mo; Cl to 3 Mo; Cl to 2 Mo", "OH*": "O to 3 Mo"}, "along_the_path": {"before": {"eV_against_the_top_on_the_structures_mesh": -1.14, "parting_C2–H4_Å": 1.1, "forming_H4–O32_Å": 2.15, "bonded": "Mo to 4 Mo; N to 2 Mo; H to 1 Mo; N to 3 Mo; Cl to 3 Mo; Cl to 2 Mo; O to 3 Mo"}, "top": {"eV_against_the_top_on_the_structures_mesh": 0.0, "parting_C2–H4_Å": 1.52, "forming_H4–O32_Å": 1.15, "bonded": "Mo to 4 Mo; C to 1 Mo; H to 1 Mo; N to 2 Mo; N to 3 Mo; Cl to 3 Mo; Cl to 2 Mo; O to 3 Mo"}, "after": {"eV_against_the_top_on_the_structures_mesh": -0.56, "parting_C2–H4_Å": 3.31, "forming_H4–O32_Å": 0.97, "bonded": "Mo to 4 Mo; C to 2 Mo; N to 2 Mo; N to 3 Mo; Cl to 3 Mo; Cl to 2 Mo; O to 3 Mo"}}, "at_the_top": {"bonds_to_the_slab_Å": {"Mo1–Mo(s)": [2.52, 2.54, 2.68, 3.1], "C2–Mo(s)": [2.4], "H4–Mo(s)": [2.05], "N15–Mo(s)": [2.07, 2.25], "N29–Mo(s)": [2.17, 2.23, 2.35], "Cl30–Mo(s)": [2.57, 2.61, 2.66], "Cl31–Mo(s)": [2.61, 2.7], "O32–Mo(s)": [2.08, 2.08, 2.31]}, "own_bonds_Å": {"C2–C6": 1.54, "C6–C7": 1.54, "C6–C11": 1.53, "Mo1–N15": 2.04, "C6–N15": 1.5, "C16–C20": 1.54, "C20–C21": 1.53, "C20–C25": 1.53, "Mo1–N29": 2.17, "C20–N29": 1.52, "Mo1–Cl31": 2.59, "H4–O32": 1.15}, "bader_charge_e": -3.28, "bader_charges_e": {"Mo1": 0.88, "C2": -0.39, "C6": 0.33, "C7": 0.01, "C11": 0.01, "N15": -1.18, "C16": -0.02, "C20": 0.32, "C21": -0.03, "C25": -0.01, "N29": -1.21, "Cl30": -0.63, "Cl31": -0.62, "O32": -1.15}, "work_function_eV": {"clean": 4.84, "with_it": 3.82}, "d_band_centre_of_the_bonded_atoms_when_clean_eV": -0.2, "largest_move_of_a_slab_atom_Å": 0.21, "wavenumbers_cm-1": "944i 76 79 86 98 109 113 117 125 140 146 152 172 178 206 208 212 214 227 231 240 247 254 264 291 309 330 339 352 363 381 395 424 461 470 487 507 539 570 574 686 747 780 843 873 875 894 895 916 919 942 978 981 989 1030 1108 1125 1156 1179 1190 1198 1210 1302 1325 1333 1341 1358 1365 1395 1398 1409 1415 1423 1428 1435 1439 1448 1457 1606 2699 2832 2843 2867 2874 2912 2929 2962 2964 2970 2971 2990 3011 3018 3025 3026 3027", "structure_Å": "Mo1 0.00 0.00 1.93; C2 -4.17 1.12 2.48; H3 -3.84 2.17 2.43; H4 -5.49 0.57 1.96; H5 -4.88 1.13 3.34; C6 -2.99 0.22 2.88; C7 -2.27 0.91 4.06; H8 -2.95 0.99 4.91; H9 -1.38 0.35 4.41; H10 -1.94 1.92 3.77; C11 -3.50 -1.15 3.32; H12 -2.68 -1.81 3.62; H13 -4.05 -1.67 2.50; H14 -4.20 -1.05 4.16; N15 -2.03 0.08 1.73; C16 0.48 -1.80 4.11; H17 1.18 -0.96 3.93; H18 0.81 -2.26 5.05; H19 -0.54 -1.42 4.28; C20 0.49 -2.83 2.97; C21 1.88 -3.49 2.93; H22 1.89 -4.31 2.16; H23 2.68 -2.77 2.74; H24 2.09 -4.01 3.88; C25 -0.56 -3.90 3.26; H26 -0.50 -4.73 2.54; H27 -0.41 -4.33 4.27; H28 -1.58 -3.49 3.20; N29 0.22 -2.14 1.65; Cl30 3.07 -0.24 2.03; Cl31 0.35 2.54 2.31; O32 -6.46 0.31 1.41; Mo(s) -1.26 -1.35 0.17; Mo(s) -2.10 1.29 0.06; Mo(s) 1.52 -1.28 0.14; Mo(s) 0.70 1.42 -0.02; Mo(s) -4.81 1.35 0.18; Mo(s) -0.23 -3.79 0.05; Mo(s) 4.30 -1.34 0.01; Mo(s) 3.39 1.31 0.00; Mo(s) -0.31 3.91 0.07; Mo(s) -6.61 -1.28 0.07; Mo(s) -7.59 1.36 0.01"}}, "notes": ["Whatever has over nine atoms other than H is in a wider cell than the rest. Each energy is taken against its own cell's clean slab."], "run_times": ["a search for a fragment's poses with the learned potential PET-MAD (131 atoms): 2,173 s on 16 vCPUs (AMD EPYC).", "a search for a step's saddles with the learned potential PET-MAD (132 atoms): 1,370 s on 16 vCPUs (AMD EPYC).", "rev-vdW-DF2 search for a saddle and its ends in our DFT code, with the learned potential PET-MAD choosing the steps (132 atoms): 2,720 s on 16 vCPUs (AMD EPYC).", "rev-vdW-DF2 relaxation of a slab in our DFT code (100 atoms): 112 s on 16 vCPUs (AMD EPYC).", "rev-vdW-DF2 single point on a slab in our DFT code, with a search for lower electronic states, 2 runs (100 atoms): 64 to 610 s each on 16 vCPUs (AMD EPYC).", "r²SCAN+rVV10 single point on a slab in our DFT code, with a search for lower electronic states, 2 runs (100 to 132 atoms): 253 to 453 s each on 16 vCPUs (AMD EPYC).", "optB88-vdW single point on a slab in our DFT code, with a search for lower electronic states, 2 runs (100 to 132 atoms): 78 to 183 s each on 16 vCPUs (AMD EPYC).", "RPBE single point on a slab in our DFT code, with a search for lower electronic states, 2 runs (100 to 132 atoms): 63 to 123 s each on 16 vCPUs (AMD EPYC).", "searches for saddles and their ends with a learned potential, and not DFT (132 atoms): 22 s on one shared H100.", "a run of our DFT code that needed more memory (132 atoms): 421 s on 16 vCPUs (AMD EPYC).", "rev-vdW-DF2 single point on a slab in our DFT code, with a search for lower electronic states (132 atoms): 409 s on 32 vCPUs (AMD EPYC).", "rev-vdW-DF2 force constants of an adsorbate by finite differences in our DFT code, 6 runs (132 atoms): 1,496 to 2,187 s each on 16 vCPUs (AMD EPYC, Intel Xeon)."]}